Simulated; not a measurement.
{"series": "Selective deposition: each precursor on α-cristobalite SiO₂(101) with 4.9 Si–H per nm²", "what_changes": "the precursor", "about": "These values are gathered from the members' own records, and the series may have further members that aren't given here. A pair of members is compared in the methods that have both. The methods disagree on it if two put it in opposite orders, each by more than any stated margin, and it's otherwise too close to tell if one is within that margin. Signs are counted likewise. A percentage is null where the mean size is within the margin. Agreement between methods doesn't show that they're right.", "quantities": [{"quantity": "the whole molecule's adsorption energy, in eV", "methods_and_checks": ["Plane-wave PAW DFT on slabs in the DFT code. Learned potentials proposed the structures, r²SCAN+rVV10 converged them, and any other method is a single point on those. Energies have no zero-point terms. The fastest of the searched reactions is taken for each member, by transition-state theory at 250 °C and 10 Pa, so its sort can change along the series. No rate can exceed the gas's collisions with a site. A star marks what is bound to the surface, and an amorphous face is one small patch, whose sites may not be typical. A product can fall back until its by-product leaves, or until a further step uses it up, which is assumed to take a second. An H atom that splits off an arriving molecule on a metal is assumed not to return. This method's transition states missed our check against measurements: r²SCAN+rVV10 put 18 of 19, mostly of small molecules on silicon and metals, lower against the gas than experiments do, and was off by 0.38 eV on average (76% of their mean size, or 3.7 decades in a rate at 250 °C), and rev-vdW-DF2 by 0.30 eV (59%). A second check judged r²SCAN+rVV10's mean errors by pass marks that we fixed beforehand. Its measurements are mostly of small molecules, and its desorptions mostly of weakly bound ones, near 200 K. The 55 free-energy barriers to desorption from metals were 22% off, mostly too high, which passes, but is no better than guessing one value for all (rev-vdW-DF2 was 30% off, mostly too low, and misses). Without Au and Ag r²SCAN+rVV10's error is 32%, which would miss. The 31 on bare oxides and graphite were 18% off, which passes (rev-vdW-DF2 was 29% off, and misses). The 20 prefactors of desorption were 1.5 decades off, mostly too high, which only just passes, but is no better than guessing one value for all. The 16 free-energy barriers to a first reaction on metals were 26% off, mostly too low, which misses (rev-vdW-DF2 was 26% off, mostly too low, and misses). The 14 free-energy barriers to a layer's decomposition on metals were 51% off, mostly too high, which misses, and is no better than guessing one value for all (rev-vdW-DF2 was 50% off, and misses). The worst was four times too high, in a perfect layer that left its fragments no free site, and 3 more layers gave no value. The 10 chances that a precursor reacts at a collision were 4.2 decades off, too high in 8, which misses, and is no better than guessing one value for all (rev-vdW-DF2 was 4.0 decades off, too high in 8, and misses). About half of those references are our estimates from the dose that saturates a face, whereas the calculation is for its best site. The 12 chances that H₂ or CH₄ reacts at a collision with a metal were 1.6 decades off, too high in 12, which passes (rev-vdW-DF2 was 1.0 decades off, too high in 10, and passes). The 43 full layers' densities were 27% off, which misses. On metals the outcome was right for 42 of 43 molecules that react on heating, and 18 of 27 that leave whole, which misses. Another 5 of its slowest cases hadn't ended. No rate was checked for a precursor of Mo, Ru or Hf, on a native oxide, or for any precursor on a layer. These are calculated steps on ideal slabs, and no forecast of whether or where a film grows, even where the methods agree. A rule that we built on such steps called 22 of 50 published cases of selective deposition rightly (44%), where always saying “no selectivity” gets 25."], "members": [{"member": "Hf(MeCp)₂Me(OMe) [methoxo(methyl)bis(methylcyclopentadienyl)hafnium]", "r²SCAN+rVV10": -0.6, "rev-vdW-DF2": -0.56, "optB88-vdW": -0.84, "HSE06-D3(BJ)": -0.79, "ωB97M-V": -0.72}, {"member": "Hf(NEtMe)₄ [tetrakis(ethylmethylamido)hafnium]", "r²SCAN+rVV10": -0.68, "rev-vdW-DF2": -0.61, "optB88-vdW": -0.96, "ωB97M-V": -0.79}, {"member": "HfCl₄ [hafnium tetrachloride]", "r²SCAN+rVV10": -0.38, "rev-vdW-DF2": -0.33, "optB88-vdW": -0.51, "HSE06-D3(BJ)": -0.55, "ωB97M-V": -0.45}, {"member": "HfCp(NMe₂)₃ [(cyclopentadienyl)tris(dimethylamido)hafnium]", "r²SCAN+rVV10": -0.64, "rev-vdW-DF2": -0.56, "optB88-vdW": -0.84, "HSE06-D3(BJ)": -0.77, "ωB97M-V": -0.75}, {"member": "Mo(CO)₆ [hexacarbonylmolybdenum]", "r²SCAN+rVV10": -0.41, "rev-vdW-DF2": -0.33, "optB88-vdW": -0.52, "HSE06-D3(BJ)": -0.51, "ωB97M-V": -0.44}, {"member": "Mo(PhEt)₂ [bis(ethylbenzene)molybdenum]", "r²SCAN+rVV10": -0.58, "rev-vdW-DF2": -0.54, "optB88-vdW": -0.82, "HSE06-D3(BJ)": -0.76, "ωB97M-V": -0.71}, {"member": "MoCl₅ [molybdenum pentachloride]", "r²SCAN+rVV10": -0.46, "rev-vdW-DF2": -0.4, "optB88-vdW": -0.6, "HSE06-D3(BJ)": -0.64}, {"member": "MoOCl₄ [tetrachlorooxomolybdenum]", "note": "D3's coefficients for Mo switch near these structures, by a step of about 0.08 eV for each such atom, so HSE06-D3(BJ)'s values are less sure.", "r²SCAN+rVV10": -0.51, "rev-vdW-DF2": -0.43, "optB88-vdW": -0.63, "HSE06-D3(BJ)": -0.69, "ωB97M-V": -0.55}, {"member": "Ru(tmm)(CO)₃ [tricarbonyl(trimethylenemethane)ruthenium]", "r²SCAN+rVV10": -0.43, "rev-vdW-DF2": -0.35, "optB88-vdW": -0.55, "HSE06-D3(BJ)": -0.5, "ωB97M-V": -0.47}, {"member": "RuCp₂ [bis(cyclopentadienyl)ruthenium]", "r²SCAN+rVV10": -0.48, "rev-vdW-DF2": -0.42, "optB88-vdW": -0.6, "HSE06-D3(BJ)": -0.58, "ωB97M-V": -0.56}, {"member": "RuO₄ [ruthenium tetroxide]", "note": "The search for poses also met a reacted state (RuO₄ → RuO₄(H₂)*, with what it took from the face in brackets) at about -4.9 eV in r²SCAN+rVV10, below the bound molecule and every product on the surface that is given. No path to it is given, so the molecule may be held more firmly than these values and rates suggest.", "r²SCAN+rVV10": -0.33, "rev-vdW-DF2": -0.24, "optB88-vdW": -0.36, "HSE06-D3(BJ)": -0.38, "ωB97M-V": -0.32}]}, {"quantity": "the energy of the fastest reaction's top, from the reactants, in eV"}, {"quantity": "the fastest reaction's barrier from the bound molecule, in eV"}, {"quantity": "the fastest reaction's effective free-energy barrier G at 250 °C and 10 Pa, in eV, such that its rate for a site is (kT/h) exp(−G/kT)"}]}